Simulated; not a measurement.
{"formula": "NH4Sm(C2O4)(SO4)·H2O", "space_group": "P2_1/c", "property": "refractive index and optical absorption", "method": {"name": "r²SCAN+rVV10 by independent particles, moved to HSE06's gap, without excitons, local fields, phonons or spin–orbit coupling", "program": "our DFT code", "known_error": "We have no test with 4f electrons held in the core, and in our tests on 54 other crystals with direct gaps over 1.2 eV, it missed the refractive index measured below the gap by 3% on average."}, "notes": ["The 4f electrons of Sm are held in the core, so every transition from or to them is missing, and the real crystal can absorb light below these onsets.", "The remaining notes are on the crystal's structure and ground state.", "Sm is calculated as trivalent, with its 4f electrons held in the core, so their moment and levels are left out. Its PAW file is pslibrary's, regenerated with an added f projector that was set by agreement with VASP.", "Sm's empty 4f level may really lie below the conduction band, and narrow the gap.", "The gap in r²SCAN+rVV10 is usually too narrow, unless a real 4f level lies inside it."], "structure": {"cell": {"a": 6.602, "b": 8.639, "c": 14.654, "beta": 112.88}, "sites": [["N", "4e", 0.038, 0.1511, 0.3054], ["H", "4e", 0.0337, 0.5915, 0.2592], ["H", "4e", 0.1497, 0.0801, 0.3565], ["H", "4e", 0.0364, 0.0323, 0.9208], ["H", "4e", 0.0825, 0.6823, 0.1691], ["H", "4e", 0.1152, 0.2455, 0.291], ["H", "4e", 0.2708, 0.0286, 0.9195], ["Sm", "4e", 0.3297, 0.2442, 0.5861], ["C", "4e", 0.3649, 0.5331, 0.7322], ["C", "4e", 0.4158, 0.0387, 0.7811], ["S", "4e", 0.2667, 0.6671, 0.0276], ["O", "4e", 0.0567, 0.7398, 0.9636], ["O", "4e", 0.1788, 0.084, 0.9476], ["O", "4e", 0.2171, 0.0489, 0.1704], ["O", "4e", 0.2549, 0.0014, 0.5043], ["O", "4e", 0.2704, 0.129, 0.727], ["O", "4e", 0.3071, 0.6893, 0.1328], ["O", "4e", 0.3494, 0.6072, 0.8024], ["O", "4e", 0.3978, 0.5503, 0.3457], ["O", "4e", 0.4475, 0.7394, 1.0072]], "relaxed_in": "r²SCAN+rVV10", "starting_structure": "a calculated one from the Materials Project"}, "values": {"refractive_index_at_long_wavelengths": 1.64, "electronic_permittivity": 2.7, "refractive_index_at_589_nm": 1.66, "refractive_index_at_589_nm_by_polarisation": {"at 3° from a": 1.65, "along b": 1.65, "nearly perpendicular to the ab plane": 1.68}, "birefringence_at_long_wavelengths": 0.03, "birefringence_at_589_nm": 0.034, "abbe_number": 58, "onset_of_direct_absorption_at_1_per_μm_eV": 5.38, "onset_above_band_gap_eV": 0.14, "onset_of_direct_absorption_at_10_per_μm_eV": 6.53, "direct_absorption_at_589_nm_per_μm": 0, "efficiency_of_an_ideal_solar_cell_0.5_μm_thick_by_direct_absorption_percent": 0.0}, "ground_state": {"method": "r²SCAN+rVV10", "program": "our DFT code", "energy_above_hull_meV_per_atom": 13, "magnetic_order_without_4f_moments": "none"}, "notes_on_the_results": {"notes": ["Every transition is moved up by 1.31 eV, which makes the least direct gap 5.24 eV, as in HSE06. That is also its band gap.", "The transition across r²SCAN+rVV10's least direct gap, at Γ, is forbidden or nearly so: its Kane energy 2|p|²/m is under 0.01 eV. The first transition at that point whose mean Kane energy is 1 eV or more lies 1.63 eV higher.", "Some polarisation reaches 1 per μm at 5.37 eV, and at 5.57 eV all of them do, a spread of 0.20 eV. The first polarisation lies perpendicular to the ab plane and the last at 23° from a, 70° apart.", "Up to 12 eV, the mean ε₂, smoothed by 0.1 eV, has 6 peaks, of which the lowest in energy and the most prominent are 0.42 at 5.8 eV, 1.5 at 6.9 eV, 1.3 at 7.3 eV and 3.0 at 9.5 eV.", "The onsets share the error of HSE06's gap. In our tests on crystals other than halides to which it gave 4 to 6 eV, HSE06 missed 14 measured band gaps by 0.4 eV on average, nearly always too narrow, and 28 edges of absorption by as much, either way."]}, "run_times": {"this_property": ["Our DFT code, HSE06 single point with band energies (80 atoms, 8 k-points, bands at 4 k-points): 7.9 min on 32 vCPUs (Intel Xeon).", "Our DFT code, r²SCAN+rVV10 single point with independent-particle optics (80 atoms, 24 k-points, 12-point k-mesh for the optics, 389 bands, k·p interpolation between the k-points): 75 s on 16 vCPUs (AMD EPYC).", "Our DFT code, r²SCAN+rVV10 single point with independent-particle optics (80 atoms, 24 k-points, 1 k-point for the optics, 139 empty bands): 50 s on 16 vCPUs (AMD EPYC).", "Together these used 4.8 vCPU-hours."]}}